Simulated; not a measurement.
{"formula": "SnOF2", "space_group": "P2_1", "property": "band gap under pressure", "method": {"name": "r²SCAN, from cells of slightly less and more volume with the shape and atoms relaxed, at 0 K", "program": "dft", "known_error": "In our tests of r²SCAN on nine mostly stiff crystals without moments, the gap's dE/d ln V was on average 1.0 eV from the measured one and its dE/dP 7 meV per GPa, though a soft crystal's error per GPa can be many times that."}, "notes": ["The slopes leave out spin–orbit coupling, which can change them.", "The remaining notes are on the crystal's structure and ground state.", "The gap of an oxide of Zn, Cd, In or tetravalent Sn in r²SCAN is often half the real one."], "structure": {"cell": {"a": 4.975, "b": 7.377, "c": 5.576, "beta": 101.3}, "sites": [["Sn", "2a", -0.0046, 0, 0.1776], ["Sn", "2a", 0.4702, 0.2118, 0.5755], ["O", "2a", 0.2015, 0.282, 0.7665], ["O", "2a", 0.3336, 0.9536, 0.4592], ["F", "2a", 0.2017, 0.2485, 0.2446], ["F", "2a", 0.2265, 0.6347, 0.6085], ["F", "2a", 0.2335, 0.9333, 0.9603], ["F", "2a", 0.2707, 0.6013, 0.1252]], "relaxed_in": "r²SCAN", "starting_structure": "a calculated one from the Open Quantum Materials Database"}, "values": {"gap_slope_with_pressure_meV_per_GPa": 26.2, "gap_slope_with_log_volume_eV": -2.11, "least_direct_gap_slope_with_log_volume_eV": -2.32, "hydrostatic_bulk_modulus_GPa": 80.4}, "ground_state": {"method": "r²SCAN", "program": "dft", "energy_above_hull_meV_per_atom": 111, "band_gap_eV": 2.04, "band_gap_with_spin_orbit_eV": 2.04, "magnetic_order": "none"}, "notes_on_the_results": {"notes": ["With 2% less and more volume (steps of 0.02 in ln V), and the shape and atoms relaxed, the pressure changes by +1.69 and −1.53 GPa, which is a bulk modulus of 80.4 GPa. Each 1% of volume changes a by 0.44%, b by 0.27% and c by 0.40%, and the angles too.", "The r²SCAN gap changes by +43 meV when squeezed and by −41 meV when stretched, so dE/d ln V is −2.11 eV and dE/dP is 26.2 meV per GPa.", "The least direct gap changes by +46 meV when squeezed and by −47 meV when stretched, so its dE/d ln V is −2.32 eV and its dE/dP is 28.9 meV per GPa."]}, "run_times": {"this_property": ["r²SCAN relaxation in a fixed cell, 7 runs (16 atoms, 224 k-points): from 15 s (4 steps) to 84 s (6 steps) on 16 vCPUs, summing to 5.2 min.", "r²SCAN single point with band energies, 3 runs (16 atoms): from 5 s to 12 s (both of those: 48 k-points, bands at 64 k-points) on 16 vCPUs, summing to 23 s.", "Together these used 90 vCPU-minutes."]}}